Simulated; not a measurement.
{"material": "amorphous SiO₂/largely crystalline HfO₂ with an oxide layer of Ag, at 10.9×10¹⁴ cations/cm²", "family": "thinner and thicker dipole layers between amorphous silica and largely crystalline hafnia", "design": {"dopant": "Ag", "codopant": null, "share": 50, "cations": 12}, "added_cations_1e14_per_cm2": {"Ag": 10.88}, "method": "Learned potentials made this structure. NEP89 quenched the two films, and PET-MAD relaxed them, and then, with every mass set to 25 u, melted the middle of the stack at 5000 K, held it at 3200 K for 4.5 ps, cooled it to 1400 K in 9 ps and then to 100 K, and relaxed it. r²SCAN at 500 eV (PAW, Γ point, dipole correction) then relaxed it for up to 12 steps, towards 0.12 eV/Å. Atoms tagged 0 stayed where the potentials put them, and those tagged 2 moved as one body. The undoped stacks' and crystalline oxides' values were calculated beforehand in the DFT code, with the same PAW files. A threshold shift is the vacuum step of a blank, which is the same stack with a layer of HfO₂, less this stack's. The blank's layer has as many cations as this one. What HSE06 adds to the blank is taken from a blank with eight. No cell was tested for whether bonds still join the silica to the hafnia.", "check_against_measurements": "At this dose the method failed its check. With La, Al and Y, mean shifts from the blank were 0.37 V off, where predicting no shift gives 0.29, though the three came out in the measured order. From the stack with no layer, which wasn't the check's zero, they were 0.20 V off. The measured values were interpolated or scaled from other doses, and the other elements and quantities are unchecked at this one. No measured shift was compared for Ag.", "limits": "There is no silicon channel, gate metal or fixed charge, and the layer was put at the interface by hand. The potentials have no explicit long-range electrostatics. PET-MAD's energies favour large dipoles more than r²SCAN's do, so it probably exaggerates differences between layers. The slab's free faces can set its gap. The melt's height is fixed by an assumed volume for each oxide, which the added thickness mostly repeats.", "note": "This is one small glass. Its step scatters from glass to glass by 0.6 to 1.2 V, depending on the layer, so only the mean of many is a prediction. A state's shares are as the DFT code divides it among the atoms, and another division would give other shares.", "zero_of_the_shifts": "The blank only adds HfO₂ to HfO₂, which should shift nothing, yet its vacuum step lies 0.41 ± 0.05 V from that of the stack with no layer, for an unknown cause. So the zero of these shifts is unsure by about that much, and those from the blank were mostly more negative than the measured ones.", "threshold_shift_of_all_cells_V": {"mean": -1.134, "standard_error": 0.082, "cells": 111, "mean_from_the_stack_with_no_layer": -0.73}, "r2SCAN": {"vacuum_step_hafnia_less_silica_eV": -0.915, "slab_gap_eV": 1.847, "highest_filled_state_shares": {"O": 0.41, "Si": 0.01, "Hf": 0.02, "Ag": 0.56}, "lowest_empty_state_shares": {"O": 0.35, "Si": 0.03, "Hf": 0.02, "Ag": 0.6}, "threshold_shift_V": -1.632, "largest_force_left_eV_per_angstrom": 0.069, "dopants": {"Ag": {"effective_coordination_number": 2.57, "oxygen_bond_angstrom": 2.244, "share_of_its_oxygens_on_Si": 0.83, "share_of_its_oxygens_on_Hf": 0.65}}, "Si_O_Si_bridges": 37, "oxygens_on_one_Si": 22, "O_O_bonds": 0}, "structure_from_the_learned_potentials": {"cell_angstrom": [10.5, 10.5, 29.0], "elements": "O O Si O O O O Si Si O O Si O O O Si O O Si Si Si O O Si O O O Si O O Si Si O O O O O Si Si O O O Si Si O O Si O O Si O O O O O O O O O Si O Si Si O O O O Si Si O O Si Hf O O O Hf Hf O O O Hf O Hf O Hf Hf O O Hf Hf O O O O Hf O O O O Hf Hf O Hf Hf O O O O O O O O O Hf Hf Hf Hf O O O O O Hf O O Hf O O O O Hf O O O Hf Hf O O O Hf O O O O Ag Ag Ag O Ag Ag Ag Ag O O Ag Ag Ag Ag Ag O O", "tags": "100010111010110001101101111100110011101101010001000101011110010100001000112212121111212222222122211212122112112211121222122111111112122211221221111111111111111111", "positions_angstrom": [[10.437, 3.483, 10.355], [0.514, 7.755, 7.8], [7.578, 5.099, 5.839], [5.448, 2.96, 7.193], [3.371, 10.256, 10.707], [6.96, 9.418, 5.622], [6.131, 0.138, 12.428], [9.856, 4.951, 10.857], [2.764, 0.466, 9.388], [1.35, 4.02, 5.254], [4.125, 7.217, 17.503], [0.034, 3.964, 6.239], [1.547, 1.451, 9.884], [0.141, 0.526, 15.092], [3.249, 5.728, 5.485], [6.077, 6.374, 8.092], [7.47, 6.648, 5.265], [10.041, 6.096, 9.681], [1.227, 2.68, 10.914], [3.808, 7.034, 6.249], [7.363, 3.293, 10.859], [8.265, 4.619, 10.869], [5.039, 7.69, 5.42], [7.617, 0.522, 11.928], [9.983, 5.802, 16.688], [1.129, 2.183, 12.441], [7.438, 2.45, 9.455], [5.683, 5.637, 11.11], [6.71, 7.757, 7.526], [0.316, 5.029, 7.43], [7.86, 0.914, 9.006], [1.375, 0.165, 16.01], [4.504, 6.445, 7.623], [2.979, 3.756, 7.326], [7.756, 2.186, 12.009], [7.827, 0.055, 10.376], [10.433, 5.355, 12.269], [4.164, 3.02, 8.15], [8.916, 5.775, 17.899], [8.75, 10.369, 12.863], [4.05, 3.232, 5.002], [2.074, 5.939, 9.134], [5.555, 2.891, 5.587], [3.576, 6.063, 16.494], [9.461, 0.794, 8.433], [3.743, 1.508, 8.558], [9.966, 0.881, 6.903], [7.323, 8.786, 15.147], [0.534, 10.145, 6.591], [2.902, 4.169, 5.734], [2.411, 9.718, 8.33], [6.185, 6.274, 9.696], [6.595, 4.036, 5.074], [5.936, 4.014, 11.245], [0.008, 2.388, 6.627], [8.021, 1.148, 15.51], [6.089, 6.436, 12.419], [2.39, 3.846, 10.891], [3.972, 5.917, 11.017], [0.559, 6.25, 8.441], [9.084, 4.483, 5.673], [7.316, 1.218, 16.973], [1.488, 8.949, 7.244], [4.304, 4.154, 9.285], [8.576, 0.774, 6.093], [6.12, 1.372, 5.412], [6.996, 5.216, 7.374], [7.029, 0.372, 6.348], [3.072, 4.971, 9.971], [2.605, 8.134, 6.358], [6.599, 0.377, 7.972], [6.583, 7.89, 5.901], [8.856, 9.894, 14.78], [3.162, 4.767, 17.365], [6.499, 5.556, 23.99], [1.58, 0.308, 22.184], [4.494, 0.86, 19.911], [2.691, 9.055, 22.466], [10.16, 8.306, 15.174], [9.356, 3.806, 21.986], [2.799, 10.398, 15.259], [3.971, 1.144, 16.691], [0.053, 9.37, 19.747], [3.357, 3.911, 19.252], [4.056, 2.058, 23.954], [1.573, 10.479, 18.989], [0.104, 0.305, 23.571], [4.11, 0.309, 21.99], [9.305, 2.058, 23.945], [2.694, 2.058, 22.475], [7.941, 5.555, 22.462], [9.304, 5.561, 23.941], [6.5, 9.051, 23.99], [5.263, 4.655, 19.215], [1.248, 2.056, 23.998], [5.355, 0.302, 23.575], [4.107, 3.805, 21.991], [1.385, 3.704, 18.93], [1.583, 7.279, 18.546], [6.826, 3.804, 22.183], [3.615, 7.421, 19.492], [5.354, 7.303, 23.568], [8.976, 4.286, 18.589], [5.354, 3.804, 23.576], [7.942, 2.055, 22.468], [0.16, 5.446, 20.517], [0.251, 1.402, 19.526], [1.577, 3.806, 22.185], [2.953, 5.716, 20.314], [7.96, 9.058, 20.358], [9.354, 7.305, 21.979], [6.827, 0.304, 22.181], [9.346, 7.096, 18.836], [8.225, 0.371, 18.023], [10.266, 3.554, 19.996], [0.102, 3.806, 23.574], [0.715, 7.432, 16.656], [2.691, 5.558, 22.468], [1.246, 5.558, 23.992], [9.358, 0.31, 21.983], [3.603, 10.304, 18.395], [4.105, 7.303, 21.984], [6.499, 2.052, 23.994], [7.239, 7.29, 19.625], [8.458, 2.251, 20.319], [5.472, 8.087, 19.584], [9.037, 0.286, 19.826], [2.886, 1.908, 20.343], [7.361, 6.228, 17.754], [7.062, 2.736, 17.544], [4.169, 2.54, 15.235], [0.102, 7.305, 23.566], [5.972, 2.028, 20.194], [1.573, 7.306, 22.174], [4.057, 9.054, 23.941], [7.941, 9.055, 22.46], [6.898, 3.64, 19.432], [1.03, 9.503, 17.152], [6.825, 7.305, 22.173], [1.248, 9.053, 23.99], [0.412, 7.3, 20.185], [9.306, 9.056, 23.936], [4.055, 5.558, 23.946], [2.586, 9.0, 20.336], [5.854, 0.473, 16.845], [3.678, 5.312, 13.4], [5.311, 1.444, 13.848], [9.809, 2.367, 13.816], [4.218, 2.306, 18.259], [5.77, 8.547, 16.717], [10.108, 6.828, 13.66], [5.982, 8.526, 12.548], [6.701, 6.708, 14.815], [2.234, 6.648, 15.727], [4.661, 5.688, 15.332], [1.155, 3.612, 16.631], [2.59, 2.641, 13.875], [5.868, 4.148, 16.346], [3.7, 8.165, 10.792], [3.044, 10.472, 12.925], [7.571, 5.494, 20.413], [1.802, 1.321, 17.116]]}, "structure_after_r2SCAN": {"cell_angstrom": [10.5, 10.5, 29.0], "elements": "O O Si O O O O Si Si O O Si O O O Si O O Si Si Si O O Si O O O Si O O Si Si O O O O O Si Si O O O Si Si O O Si O O Si O O O O O O O O O Si O Si Si O O O O Si Si O O Si Hf O O O Hf Hf O O O Hf O Hf O Hf Hf O O Hf Hf O O O O Hf O O O O Hf Hf O Hf Hf O O O O O O O O O Hf Hf Hf Hf O O O O O Hf O O Hf O O O O Hf O O O Hf Hf O O O Hf O O O O Ag Ag Ag O Ag Ag Ag Ag O O Ag Ag Ag Ag Ag O O", "tags": "100010111010110001101101111100110011101101010001000101011110010100001000112212121111212222222122211212122112112211121222122111111112122211221221111111111111111111", "positions_angstrom": [[10.456, 3.5, 10.091], [0.514, 7.755, 7.8], [7.578, 5.099, 5.839], [5.448, 2.96, 7.193], [3.45, 10.251, 10.653], [6.96, 9.418, 5.622], [6.192, 0.082, 12.423], [9.873, 4.905, 10.734], [2.779, 0.453, 9.372], [1.35, 4.02, 5.254], [4.23, 7.13, 17.107], [0.034, 3.964, 6.239], [1.532, 1.398, 9.842], [0.299, 0.357, 14.774], [3.249, 5.728, 5.485], [6.077, 6.374, 8.092], [7.47, 6.648, 5.265], [9.978, 6.116, 9.625], [1.151, 2.664, 10.797], [3.808, 7.034, 6.249], [7.379, 3.254, 10.843], [8.3, 4.565, 10.892], [5.039, 7.69, 5.42], [7.644, 0.453, 11.845], [10.128, 5.599, 16.225], [0.848, 2.194, 12.297], [7.459, 2.456, 9.413], [5.688, 5.601, 11.114], [6.71, 7.757, 7.526], [0.316, 5.029, 7.43], [7.86, 0.916, 8.976], [1.509, -0.01, 15.714], [4.504, 6.445, 7.623], [2.979, 3.756, 7.326], [7.772, 2.114, 11.949], [7.774, 0.008, 10.29], [10.591, 5.239, 12.104], [4.164, 3.02, 8.15], [9.048, 5.612, 17.423], [8.844, 10.219, 12.617], [4.05, 3.232, 5.002], [2.053, 5.922, 9.165], [5.555, 2.891, 5.587], [3.694, 5.968, 16.103], [9.461, 0.794, 8.433], [3.743, 1.508, 8.558], [9.966, 0.881, 6.903], [7.436, 8.719, 14.893], [0.534, 10.145, 6.591], [2.902, 4.169, 5.734], [2.411, 9.718, 8.33], [6.172, 6.239, 9.688], [6.595, 4.036, 5.074], [5.956, 3.975, 11.23], [0.008, 2.388, 6.627], [8.235, 1.15, 15.128], [6.174, 6.4, 12.384], [2.375, 3.778, 10.859], [3.98, 5.864, 11.034], [0.559, 6.25, 8.441], [9.084, 4.483, 5.673], [7.44, 1.169, 16.545], [1.488, 8.949, 7.244], [4.303, 4.147, 9.284], [8.576, 0.774, 6.093], [6.12, 1.372, 5.412], [6.996, 5.216, 7.374], [7.029, 0.372, 6.348], [3.066, 4.946, 9.986], [2.605, 8.134, 6.358], [6.599, 0.377, 7.972], [6.583, 7.89, 5.901], [8.992, 9.786, 14.514], [3.272, 4.683, 16.985], [6.612, 5.424, 23.54], [1.693, 0.176, 21.734], [4.65, 0.718, 19.497], [2.804, 8.923, 22.016], [10.245, 8.19, 14.916], [9.47, 3.674, 21.536], [2.94, 10.214, 14.963], [4.091, 1.036, 16.312], [0.201, 9.255, 19.344], [3.463, 3.791, 18.812], [4.17, 1.926, 23.504], [1.739, 10.41, 18.658], [0.218, 0.172, 23.121], [4.223, 0.176, 21.54], [9.419, 1.925, 23.495], [2.807, 1.925, 22.025], [8.054, 5.423, 22.012], [9.417, 5.428, 23.491], [6.614, 8.919, 23.54], [5.378, 4.574, 18.775], [1.361, 1.924, 23.548], [5.469, 0.17, 23.125], [4.221, 3.673, 21.541], [1.494, 3.566, 18.477], [1.737, 7.118, 18.193], [6.94, 3.671, 21.733], [3.749, 7.278, 19.104], [5.467, 7.171, 23.118], [9.089, 4.151, 18.157], [5.468, 3.672, 23.126], [8.056, 1.923, 22.018], [0.276, 5.304, 20.084], [0.36, 1.29, 19.142], [1.69, 3.674, 21.735], [3.077, 5.562, 19.9], [8.104, 8.912, 19.89], [9.468, 7.172, 21.529], [6.94, 0.172, 21.731], [9.514, 6.958, 18.318], [8.316, 0.28, 17.59], [10.376, 3.414, 19.548], [0.215, 3.673, 23.124], [0.826, 7.283, 16.354], [2.804, 5.425, 22.018], [1.36, 5.426, 23.542], [9.472, 0.177, 21.533], [3.786, 10.188, 17.971], [4.218, 7.171, 21.534], [6.613, 1.92, 23.544], [7.358, 7.171, 19.127], [8.553, 2.112, 19.874], [5.61, 7.967, 19.155], [9.168, 0.157, 19.387], [2.968, 1.69, 19.886], [7.5, 6.084, 17.266], [7.157, 2.677, 17.112], [3.992, 2.531, 14.932], [0.215, 7.173, 23.116], [6.07, 1.945, 19.8], [1.687, 7.174, 21.724], [4.17, 8.921, 23.491], [8.054, 8.922, 22.01], [6.997, 3.549, 19.016], [1.181, 9.334, 16.843], [6.938, 7.173, 21.723], [1.362, 8.92, 23.54], [0.488, 7.163, 19.769], [9.419, 8.924, 23.486], [4.168, 5.426, 23.496], [2.767, 8.898, 19.911], [5.992, 0.445, 16.319], [3.28, 5.062, 13.308], [5.249, 1.591, 13.524], [9.806, 2.459, 13.934], [4.37, 2.194, 17.865], [5.765, 8.438, 16.229], [10.181, 6.714, 13.437], [6.023, 8.476, 12.661], [7.037, 6.433, 14.639], [2.338, 6.562, 15.351], [4.752, 5.596, 14.932], [1.252, 3.511, 16.147], [2.355, 2.474, 13.674], [5.932, 3.983, 15.834], [3.867, 8.158, 10.822], [3.153, 10.263, 12.788], [7.698, 5.396, 19.954], [1.93, 1.163, 16.796]]}, "run_times": ["melt and quench of 2 cells with the learned potential PET-MAD, 64 runs (162 atoms): 2,714 to 6,648 s each on 4 vCPUs (AMD EPYC, Intel Xeon).", "r²SCAN relaxation, 126 runs (162 atoms): 126 to 1,139 s each on 16 vCPUs (AMD EPYC, Intel Xeon).", "HSE06 single point, 3 runs (162 atoms): 479 to 527 s each on 16 vCPUs (AMD EPYC)."]}